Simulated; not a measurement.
{"formula": "GaAlO3", "space_group": "R32", "property": "spin–orbit splittings at the band edges", "method": {"name": "r²SCAN with spin–orbit coupling", "program": "dft", "known_error": "In our tests on 11 semiconductors with no atom heavier than tellurium, r²SCAN's split-off energies were typically 5% under the measured ones (in Carrier and Wei, arXiv:cond-mat/0403409), while its gaps are usually too narrow, and its spin splittings have had only one test against measurement (Sakano et al., arXiv:1205.3005)."}, "notes": ["The bands, and so the gap, were made self-consistent with spin–orbit coupling, with no atom moved.", "Coordinates of k are in the reciprocal axes of the conventional cell.", "The remaining notes are on the crystal's structure and ground state.", "The gap in r²SCAN is typically 20 to 30% too narrow, by our tests."], "structure": {"cell": {"a": 4.876, "c": 13.212}, "sites": [["Ga", "6c", 0, 0, 0.1043], ["Al", "6c", 0, 0, 0.3971], ["O", "9d", 0.3165, 0, 0], ["O", "9e", 0.7055, 0, 0.5]], "relaxed_in": "r²SCAN", "starting_structure": "an ordered model of a disordered alloy, made by putting other elements into a structure from the Materials Project or the Crystallography Open Database and relaxing it with the learned potential PET-OMat"}, "values": {"r²SCAN_gap_without_the_coupling_eV": 4.96, "r²SCAN_gap_with_the_coupling_eV": 4.95, "valence_top_at": "near k = (0.15, 0.15, 0)", "conduction_bottom_at": "Γ", "valence_spin_splitting_meV": 10, "conduction_spin_splitting_meV": 0, "conduction_spin_splitting_coefficient_α_eV_Å": "under 0.05"}, "measured": ["Measured on AlGaO3 (alloy, R-3c): band gap 6.45 eV (film, XPS energy-loss onset)."], "ground_state": {"method": "r²SCAN", "program": "dft", "energy_above_hull_meV_per_atom": 20, "magnetic_order": "none"}, "notes_on_the_results": {"notes": ["Without the coupling, neither edge is a threefold level that lies clear of the other bands, so no split-off energy is given.", "Spins at the valence edge: the band's two branches lie 9.7 meV apart. The edge is a valley away from the k-points at which time reversal makes them meet, so it has no linear coefficient. Of such points the band comes nearest to the edge at Γ, 144 meV lower, near which its branches part by 2αk, with α of 0.20 eV Å along [0 0 1] and next to nothing across it.", "Spins at the conduction edge: the band's two branches lie within 1 meV of each other. Near Γ they have no splitting that is linear in k, or one with a coefficient under 0.05 eV Å."]}, "run_times": {"this_property": ["r²SCAN+SOC single point with band energies (10 atoms, 100 k-points, with a search for the band edges over many further k-points): 10 s on 16 vCPUs (AMD EPYC)."]}}